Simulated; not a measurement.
{"formula": "Pt3RhTe8", "space_group": "R-3m", "property": "plasma frequency and Fermi velocity", "method": {"name": "r²SCAN+rVV10", "program": "The DFT code and BoltzTraP2 26.3.1", "known_error": "In our tests on 28 metals, its plasma frequencies missed the measured ones by 13% in the median and were mostly too high, most of all in the magnets Fe and FeSn, at 1.7 and 2.6 times the measured."}, "notes": ["BoltzTraP2 interpolated the bands from 77 irreducible k-points. The sums over the Fermi surface are at 300 K, without spin–orbit coupling. The plasma frequency is Drude's, unscreened. All electrons are taken to have one mean free path λ, which isn't calculated. Correlations that make electrons heavier are left out."], "values": {"plasma_frequency_eV": 2.6, "rms_fermi_velocity_1e5_m_per_s": 5.02, "resistivity_times_mean_free_path_1e-16_ohm_m2": 42.8, "lowest_plasma_frequency_eV": 2.16, "highest_plasma_frequency_eV": 2.8, "resistivity_times_mean_free_path_along_best_axis_1e-16_ohm_m2": 41.5, "resistivity_times_mean_free_path_along_worst_axis_1e-16_ohm_m2": 45.7}, "structure": {"cell": {"a": 7.935, "c": 17.825}, "sites": [["Pt", "9d", 0.5, 0, 0.5], ["Rh", "3b", 0, 0, 0.5], ["Te", "6c", 0, 0, 0.2439], ["Te", "18h", 0.1644, 0.8356, 0.5776]], "relaxed_in": "r²SCAN+rVV10", "starting_structure": "a calculated one from the Alexandria database"}, "ground_state": {"method": "r²SCAN+rVV10", "program": "dft", "energy_above_hull_meV_per_atom": 46, "magnetic_order": "none"}, "notes_on_the_results": {"notes": ["The plasma frequency is 2.80 eV in the ab plane and 2.16 along c, with a root mean square of 2.60. On their own k-mesh, these sums have 0.28 states per eV and atom at the Fermi level.", "The resistivity times λ is 41.5 × 10⁻¹⁶ Ω m² in the ab plane and 45.7 along c, with a harmonic mean of 42.8.", "The remaining notes are on the crystal's structure and ground state.", "The crystal lies 46 meV per atom above another structure of this formula, one built by analogy with a form of Pd₃RhTe₈, in space group C2/m."]}, "run_times": {"this_property": ["r²SCAN+rVV10 single point with band energies, 3 runs (12 atoms, 175 k-points): from 10 s (bands at 32 k-points) to 83 s (bands at 320 k-points) on 16 vCPUs (Intel Xeon), summing to 1.8 min.", "BoltzTraP2, band interpolation and Boltzmann transport, 2 runs (12 atoms, 6 bands): 5 s (32 irreducible k-points) and 5 s (77 irreducible k-points) on 4 vCPUs (AMD EPYC).", "Together these used 30 vCPU-minutes."]}}